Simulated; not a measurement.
{"formula": "ZnS2O6F2", "space_group": "P-3", "property": "infrared spectrum", "method": {"name": "r²SCAN+rVV10, from the harmonic vibrations at Γ and the Born charges, with the response to a field in r²SCAN", "program": "dft", "known_error": "In our tests of r²SCAN on 200 measured infrared and Raman lines of 41 crystals, half of the frequencies were within 1.6% and nine in ten within 7%, soft ones worst, but no intensity was compared with a measurement."}, "notes": ["By symmetry, the optical modes are 5Ag + 5Eg, seen in Raman spectra alone; and 5Au + 5Eu, seen in infrared spectra alone.", "Only a few kinds of bond are examined in naming a mode's motion, so it may also stretch others.", "The lines are at their harmonic, transverse frequencies. Stability away from Γ wasn't calculated. Intensities are areas, averaged over directions and for a mole of the formula as it's written. A relative one has the largest as 100, and is null where symmetry forbids the line. Brackets give the direction of the field that is absorbed. Only the main shares of the kinetic energy are given.", "The remaining notes are on the crystal's structure and ground state.", "The gap in r²SCAN+rVV10 is typically 20 to 30% too narrow, by our tests."], "structure": {"cell": {"a": 4.936, "c": 6.68}, "sites": [["Zn", "1a", 0, 0, 0], ["S", "2d", "1/3", "2/3", 0.2323], ["O", "6g", 0.0656, 0.3668, 0.1819], ["F", "2d", "1/3", "2/3", 0.4653]], "relaxed_in": "r²SCAN+rVV10", "starting_structure": "a calculated one from the Alexandria database"}, "values": {"infrared_active_lines": 10, "strongest_line_cm-1": 1245, "its_intensity_km_per_mol": 3288, "total_intensity_km_per_mol": 5274, "highest_polar_longitudinal_frequency_cm-1": 1342, "lines": [{"frequency_cm-1": 105, "symmetry": "Eg", "relative_intensity": null, "raman_active": true, "kinetic_energy": "O 59%, S 21%, F 20%", "motion": "shifts SO₃F groups"}, {"frequency_cm-1": 112, "symmetry": "Eu (⊥ c)", "relative_intensity": 2, "raman_active": false, "kinetic_energy": "O 53%, F 34%", "motion": "turns SO₃F groups"}, {"frequency_cm-1": 151, "symmetry": "Eg", "relative_intensity": null, "raman_active": true, "kinetic_energy": "O 45%, F 45%", "motion": "turns SO₃F groups"}, {"frequency_cm-1": 160, "symmetry": "Au (∥ c)", "relative_intensity": 1, "raman_active": false, "kinetic_energy": "O 60%, Zn 35%"}, {"frequency_cm-1": 161, "symmetry": "Ag", "relative_intensity": null, "raman_active": true, "kinetic_energy": "O 60%, S 25%", "motion": "shifts SO₃F groups"}, {"frequency_cm-1": 191, "symmetry": "Eu (⊥ c)", "relative_intensity": 9, "raman_active": false, "kinetic_energy": "Zn 61%, F 19%"}, {"frequency_cm-1": 269, "symmetry": "Ag", "relative_intensity": null, "raman_active": true, "kinetic_energy": "O 81%", "motion": "turns SO₃F groups"}, {"frequency_cm-1": 275, "symmetry": "Au (∥ c)", "relative_intensity": 2, "raman_active": false, "kinetic_energy": "O 50%, Zn 40%", "motion": "stretches Zn–O"}, {"frequency_cm-1": 413, "symmetry": "Eu (⊥ c)", "relative_intensity": 2, "raman_active": false, "kinetic_energy": "O 73%, F 24%", "motion": "bends SO₃F groups"}, {"frequency_cm-1": 422, "symmetry": "Eg", "relative_intensity": null, "raman_active": true, "kinetic_energy": "O 72%, F 26%", "motion": "bends SO₃F groups"}, {"frequency_cm-1": 544, "symmetry": "Au (∥ c)", "relative_intensity": 5, "raman_active": false, "kinetic_energy": "O 58%, F 22%, S 19%", "motion": "bends SO₃F groups"}, {"frequency_cm-1": 555, "symmetry": "Ag", "relative_intensity": null, "raman_active": true, "kinetic_energy": "O 60%, F 28%", "motion": "bends SO₃F groups"}, {"frequency_cm-1": 595, "symmetry": "Eg", "relative_intensity": null, "raman_active": true, "kinetic_energy": "O 69%, S 22%", "motion": "bends SO₃F groups"}, {"frequency_cm-1": 602, "symmetry": "Eu (⊥ c)", "relative_intensity": 8, "raman_active": false, "kinetic_energy": "O 67%, S 24%", "motion": "bends SO₃F groups"}, {"frequency_cm-1": 799, "symmetry": "Au (∥ c)", "relative_intensity": 20, "raman_active": false, "kinetic_energy": "F 55%, S 39%", "motion": "stretches S–F"}, {"frequency_cm-1": 843, "symmetry": "Ag", "relative_intensity": null, "raman_active": true, "kinetic_energy": "F 48%, S 38%", "motion": "stretches S–F"}, {"frequency_cm-1": 1086, "symmetry": "Au (∥ c)", "relative_intensity": 13, "raman_active": false, "kinetic_energy": "O 90%", "motion": "stretches S–O symmetrically"}, {"frequency_cm-1": 1117, "symmetry": "Ag", "relative_intensity": null, "raman_active": true, "kinetic_energy": "O 84%, S 15%", "motion": "stretches S–O symmetrically"}, {"frequency_cm-1": 1232, "symmetry": "Eg", "relative_intensity": null, "raman_active": true, "kinetic_energy": "O 55%, S 45%", "motion": "stretches S–O antisymmetrically"}, {"frequency_cm-1": 1245, "symmetry": "Eu (⊥ c)", "relative_intensity": 100, "raman_active": false, "kinetic_energy": "O 56%, S 44%", "motion": "stretches S–O antisymmetrically"}]}, "ground_state": {"method": "r²SCAN+rVV10", "program": "dft", "energy_above_hull_meV_per_atom": 0, "magnetic_order": "none"}, "notes_on_the_results": {"notes": ["The Born charges, as means over directions and each element's atoms, are 2.48 for Zn, 3.54 for S, −1.31 for O and −0.86 for F. A line's dipole needn't follow from the mean Born charges, since their principal values run from −2.23 to −0.73 for O and from −1.65 to −0.46 for F."]}, "run_times": {"this_property": ["r²SCAN+rVV10 finite-difference Γ-point phonons with their ground state (11 atoms, 81 k-points): 27 s on 16 vCPUs (AMD EPYC).", "r²SCAN DFPT permittivity and Born charges with their ground state (11 atoms, 81 k-points, further k-points of its own for the field's response): 7 s on 16 vCPUs (AMD EPYC).", "Together these used 9.1 vCPU-minutes."]}}